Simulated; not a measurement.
{"formula": "K4Ge(P2S6)2", "space_group": "C2/c", "property": "a U for most anions' p and metals' d shells, and the gap", "method": {"name": "ACBN0, starting from the crystal as relaxed in r²SCAN+rVV10", "program": "Octopus 16.4; Quantum ESPRESSO 7.5", "run_in": "PBEsol+U by ACBN0", "as_run": ["Octopus calculated a U, less its J, for each shell below, from its own orbitals and occupations by ACBN0, self-consistently in PBEsol, without spin or spin–orbit coupling and with no atom moved."], "by_quantity": ["band gap: PBEsol with ACBN0's U's"], "in_general": "ACBN0 gives most anions' p shells and most metals' filled or filling d shells a U, from their Hartree–Fock energy, self-consistently in PBEsol without spin–orbit coupling. Its orbitals aren't orthogonalised, which can change gaps by 1 eV. A magnet starts from its ground state's order, and its orbitals' states aren't searched. On 67 crystals, four magnetic, our tests missed measured gaps by 0.5 eV on average, and by up to 2.4. Octopus calculates the U's and the bands, and Quantum ESPRESSO checks the gap with the same U's. Our own scripts read the gaps from them."}, "notes": ["Octopus calculated a U, less its J, for each shell below, from its own orbitals and occupations by ACBN0, self-consistently in PBEsol, without spin or spin–orbit coupling and with no atom moved.", "The band edges were sought on the k-mesh, and at the ground state's own edges and nearest valleys."], "values": {"band_gap_by_ACBN0_in_eV": 2.68, "mean_U_of_the_most_electronegative_anion's_p_shell_by_ACBN0_in_eV": 3.9}, "structure": {"cell": {"a": 11.992, "b": 7.764, "c": 23.176, "beta": 99.81}, "sites": [["K", "8f", 0.0972, 0.0883, 0.1857], ["K", "8f", 0.1845, 0.4766, 0.545], ["Ge", "4e", 0, 0.541, 0.25], ["P", "8f", 0.0963, 0.2844, 0.8748], ["P", "8f", 0.1494, 0.437, 0.3839], ["S", "8f", 0.0409, 0.2999, 0.4199], ["S", "8f", 0.0678, 0.323, 0.6789], ["S", "8f", 0.0789, 0.2067, 0.9532], ["S", "8f", 0.1444, 0.3748, 0.2918], ["S", "8f", 0.1915, 0.1484, 0.8289], ["S", "8f", 0.1906, 0.0686, 0.5777]], "relaxed_in": "r²SCAN+rVV10", "starting_structure": "a measured one from the Crystallography Open Database"}, "notes_on_the_results": {"notes": ["Hubbard U: Ge 3d 20.74, P1 3p 0.49, P2 3p 0.52, S1 3p 4.08, S2 3p 3.71, S3 3p 3.94, S4 3p 3.66, S5 3p 4.13 and S6 3p 3.99 eV. No other shell gets one. A state counts towards a U by its share on that shell, so the U is smaller, often by half, where the shell's band mixes with another.", "Band gap: those U's give 2.68 eV (Quantum ESPRESSO, which checks it, gives 2.68 eV). It is indirect, and the least direct one is 2.75 eV. In plain PBEsol, on the same structure, the gap is 2.07 eV."]}, "run_times": {"this_calculation": ["Octopus, PBEsol ACBN0 self-consistent DFT+U ground state with a second run without U (42 atoms, 2×2×2 k-mesh, 42×42×136 real-space grid): 4.0 h on 32 vCPUs (Intel Xeon)."]}}